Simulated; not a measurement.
{"formula": "AgGaSe2", "space_group": "I-42d", "property": "the elastic constants, and the bulk, shear and Young's moduli", "method": {"name": "small strains, starting from the crystal as relaxed in rVV10", "program": "VASP 6.6.1", "run_in": "rVV10", "as_run": ["VASP strained the relaxed crystal, in rVV10."], "in_general": "The cell is strained slightly along each independent direction, its atoms are relaxed, and the elastic constants are read from the stresses, in the ground state's own method and magnetic order. The moduli are Hill's means for a dense polycrystal at 0 K. They say how a perfect crystal gives at first, and nothing of when it yields or breaks. Our DFT code, VASP or ABINIT gives the forces and stresses, and our own scripts fit the constants to them. Outside our DFT code they also relax the atoms, and they correct VASP's stress for its cutoff."}, "notes": ["VASP strained the relaxed crystal, in rVV10."], "caution": "Some of these results are doubtful; see the notes after them.", "values": {"bulk_modulus_in_GPa": 50, "shear_modulus_in_GPa": 15, "Young's_modulus_in_GPa": 40}, "structure": {"cell": {"a": 6.082, "c": 11.303}, "sites": [["Ag", "4a", 0, 0, 0], ["Ga", "4b", 0, 0, 0.5], ["Se", "8d", 0.2775, 0.25, 0.125]], "relaxed_in": "rVV10", "starting_structure": "a measured one from the Crystallography Open Database"}, "notes_on_the_results": {"notes": ["Elastic constants in GPa (atoms relaxed under strains of about 2%, x along a and y in the plane of a and b): C₁₁ = 66.2, C₁₂ = 43.7, C₁₃ = 44.0, C₃₃ = 59.2, C₄₄ = 17.4, C₆₆ = 23.5.", "A polycrystal, by Hill's mean: bulk modulus 50.5 GPa, shear modulus 14.7 GPa, Young's modulus 40.3 GPa, Poisson's ratio 0.37.", "A strain moves atoms by up to 0.16 Å, so a constant may depend on the strain's size."]}, "run_times": {"this_calculation": ["The learned potential PET-OMat, finite-difference Hessian to precondition DFT's relaxation, 5 runs (8 atoms): 6 to 9 s each on 4 vCPUs (AMD EPYC), summing to 42 s.", "VASP, rVV10 relaxation in a fixed cell for the elastic constants, 5 runs (8 atoms, 11×11×11 k-mesh): from 7.3 min (3 steps) to 56 min (6 steps) on 16 vCPUs, summing to 2.3 h.", "VASP, rVV10 single point for the elastic constants (8 atoms, 11×11×11 k-mesh): 4.5 min on 16 vCPUs (AMD EPYC).", "Together these used 38 vCPU-hours."]}}